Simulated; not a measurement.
{"formula": "MgAg2", "space_group": "Cmcm", "property": "Bader charges", "method": {"name": "r²SCAN, with Bader's analysis of the density", "program": "our DFT code", "known_error": "In our tests on over 100 crystals, our DFT code's and VASP's mean charges of an element differed by 0.01 e in the median, and by about 0.3 e at most, in perchlorates, where our DFT code's match a calculation with all the electrons."}, "notes": ["A Bader charge is not an oxidation state: in a salt it's usually smaller, and in an alloy it also counts how the atoms share the space.", "Our own script averages the atoms' charges, and gives any maximum of the density on a bond between two like atoms of a non-metal or metalloid to those atoms.", "Electrons between the atoms, as in an electride, count as an atom's unless the density has a maximum there."], "structure": {"cell": {"a": 8.9, "b": 4.949, "c": 4.818}, "sites": [["Mg", "4c", 0, 0.201, 0.25], ["Ag", "8g", 0.1662, 0.6902, 0.25]], "relaxed_in": "r²SCAN", "starting_structure": "a calculated one from the Materials Project"}, "values": {"mean_charges_e": {"Mg": 1.55, "Ag": -0.78}, "mean_basin_volumes_Å3": {"Mg": 6.3, "Ag": 23.4}}, "ground_state": {"method": "r²SCAN", "program": "our DFT code", "energy_above_hull_meV_per_atom": 13, "magnetic_order": "none"}, "run_times": {"this_property": ["Our DFT code, r²SCAN single point with Bader charges (6 atoms, 800 k-points): 18 s on 4 vCPUs (AMD EPYC)."]}}